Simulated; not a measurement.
{"formula": "SrAgAl2", "space_group": "R3m", "property": "electric field gradients and quadrupole couplings", "method": {"name": "r²SCAN", "program": "dft", "known_error": "In our tests on 74 crystals, 83 quadrupole couplings of various elements lay typically 10% from the measured ones, and within 25% four times in five, though small ones can be far off."}, "notes": ["The gradients are for atoms at rest. Vzz is the tensor's principal value of largest size. A coupling is the size of eQVzz/h, for the isotope's tabulated quadrupole moment Q (Stone, IAEA, INDC(NDS)-0833, 2021). A site's number counts its element's sites in the structure's order."], "caution": "Some of these results are doubtful; see the notes after them.", "structure": {"cell": {"a": 4.465, "c": 17.334}, "sites": [["Sr", "3a", 0, 0, 0], ["Ag", "3a", 0, 0, 0.1912], ["Al", "3a", 0, 0, 0.5246], ["Al", "3a", 0, 0, 0.7979]], "relaxed_in": "r²SCAN", "starting_structure": "a calculated one from the Alexandria database"}, "values": {"sites": {"Sr": {"Vzz_1e21_V_per_m2": -2.73, "asymmetry": 0.0, "isotope": "87Sr", "quadrupole_coupling_size_MHz": 20.2, "highest_NQR_line_MHz": 3.36}, "Ag": {"Vzz_1e21_V_per_m2": 9.04, "asymmetry": 0.0}, "Al1": {"Vzz_1e21_V_per_m2": 2.37, "asymmetry": 0.0, "Vzz_axis": "along c", "isotope": "27Al", "quadrupole_coupling_size_MHz": 8.41, "highest_NQR_line_MHz": 2.52}, "Al2": {"Vzz_1e21_V_per_m2": 0.36, "asymmetry": 0.0, "Vzz_axis": "along c", "isotope": "27Al", "quadrupole_coupling_size_MHz": 1.27, "highest_NQR_line_MHz": 0.382}}}, "ground_state": {"method": "r²SCAN", "program": "dft", "energy_above_hull_meV_per_atom": 61, "magnetic_order": "none"}, "notes_on_the_results": {"notes": ["By Löwdin's projections, Al1's p orbital along the axis of Vzz holds 0.84 electrons, and the two across it 0.84 each on average; Al2's p orbital along the axis of Vzz holds 0.85 electrons, and the two across it 0.77 each on average. These counts move charge from anions to cations, so they compare only between sites with like neighbours, and to about 0.03 electron. In our tests an imbalance of under 0.2 electron followed the gradient poorly.", "At Sr and Ag, a coarser mesh of k-points may change the gradient by up to a quarter, or by 0.04 × 10²¹ V/m² where it is small."]}, "run_times": {"this_property": ["r²SCAN single point with electric field gradients, 2 runs (4 atoms): 8 s (5,324 k-points) and 17 s (12,800 k-points) on 16 vCPUs (Intel Xeon).", "r²SCAN single point (4 atoms, 2,560 k-points): 14 s on 4 vCPUs (AMD EPYC).", "Together these used 7.6 vCPU-minutes."]}}